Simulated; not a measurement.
{"formula": "Fe2RhSi", "space_group": "P4mm", "property": "relaxed structure and formation energy", "method": {"name": "r²SCAN", "program": "dft", "known_error": "On magnetic metals in our tests, it missed measured formation enthalpies by 0.08 eV per atom and volumes by 2% on average. Its competing phases and elements may have used any of our builds. Put on one zero, their energies agreed within 0.13 meV per atom in nine of ten, but about one magnetic run in fifty ended in another state."}, "notes": ["A learned potential took the relaxation's first steps, and DFT finished it. No distortion of lower symmetry was looked for, except any that an order of spins or orbitals brings, so the crystal may be unstable against one.", "The hull is built from a list of measured and predicted phases of these elements, in the same method. Most of those were relaxed by a learned potential and then loosely by DFT, which in a few left the potential's cell as it was.", "In our tests the cohesive energies of 22 transition metals missed by 0.4 eV per atom on average, and a compound carries its elements' errors in proportion.", "The states at the Fermi level are averaged over about 0.1 eV.", "A label such as Fe1 counts that element's sites, in the structure's order.", "The formation energy is relative to ferromagnetic bcc Fe, fcc Rh and diamond Si.", "r²SCAN puts the magnetic metals Cr, Fe and Co too low in energy beside many of their compounds, so one that has been made can seem unstable, most of all where that element is among its competing phases. In our tests, the formation energies of CoSb, Co₂P, Zr₂Co, HfCo₂, FeGe, FeSi and Cr₃Si lay about 0.1 to 0.2 eV per atom above measured ones, but those of Pt's alloys with Cr or Fe (CrPt₃, FePt, FePt₃ and Fe₃Pt) lay about as far below.", "r²SCAN can give a metal moments that are too large, or that the real one lacks, and can choose the wrong order."], "values": {"formation_energy_eV_per_atom": -0.373, "energy_above_hull_meV_per_atom": 92, "cohesive_energy_eV_per_atom": 5.23, "band_gap_eV": 0.0, "states_at_fermi_level_per_eV_per_atom": 0.31, "unenhanced_sommerfeld_coefficient_mJ_per_K2_per_mol_of_atoms": 0.73, "density_g_per_cm3": 8.41, "volume_Å3_per_atom": 11.98, "magnetic_order": "ferromagnetic", "kind_of_order_is_decided_in_this_method": true, "net_moment_μB_per_formula_unit": 5.12, "dimensions_of_bonding": 3, "is_polar": true, "nearest_neighbours_Å": {"Fe–Fe": 2.43, "Fe–Si": 2.43, "Rh–Si": 2.49}, "neighbours": {"Fe1": "4 Si at 2.43 Å, 8 Fe (4 at 2.43 and 4 at 2.89 Å) and 2 Rh at 2.73 and 2.98 Å", "Fe2": "8 Fe (4 at 2.43 and 4 at 2.89 Å), 1 Si at 2.62 Å and 4 Rh at 2.64 Å", "Rh": "4 Si at 2.49 Å, 6 Fe (4 at 2.64, 1 at 2.73 and 1 at 2.98 Å) and 4 Rh at 2.89 Å", "Si": "5 Fe (4 at 2.43 and 1 at 2.62 Å), 4 Rh at 2.49 Å and 4 Si at 2.89 Å"}, "lowest_mixture_of_other_formulas": [{"formula": "Fe13Si2", "space_group": "C2/m", "share_of_atoms": 0.577, "formation_energy_eV_per_atom": -0.133, "structure_is_by_analogy": true}, {"formula": "Rh3Si2", "space_group": "P-3m1", "share_of_atoms": 0.385, "formation_energy_eV_per_atom": -0.858, "structure_is_from": "the Materials Project"}, {"formula": "RhSi", "space_group": "Pnma", "share_of_atoms": 0.038, "formation_energy_eV_per_atom": -0.846, "structure_is_from": "the Materials Project"}], "energy_above_that_mixture_meV_per_atom": 66}, "structure": {"cell": {"a": 2.895, "c": 5.718}, "sites": [["Fe", "1a", 0, 0, 0], ["Fe", "1b", 0.5, 0.5, 0.2296], ["Rh", "1a", 0, 0, 0.5218], ["Si", "1b", 0.5, 0.5, 0.7706]], "relaxed_in": "r²SCAN", "before_relaxation": {"source": "a calculated one from the Alexandria database", "space_group": "P4mm", "cell": {"a": 2.909, "c": 5.749}, "sites": [["Fe", "1a", 0, 0, 0], ["Fe", "1b", 0.5, 0.5, 0.2305], ["Rh", "1a", 0, 0, 0.5244], ["Si", "1b", 0.5, 0.5, 0.7749]]}}, "notes_on_the_results": {"notes": ["The crystal lies 92 meV per atom above another structure of this formula, one from our own calculations in space group P4/nmm. That structure has a formation energy of −0.466 eV per atom and 11.9 Å³ per atom, and is listed with 8 atoms in its primitive cell. On its own mesh of k-points, that structure's gap is zero in r²SCAN."]}, "run_times": {"relaxation_and_ground_state": ["The learned potential PET-OMat, first guess at the structure, which DFT may not use (4 atoms): 8 s on 4 vCPUs (Intel Xeon).", "r²SCAN single point, 21 runs: from 10 s (4 atoms, 192 k-points, spin-polarised) to 57 s (16 atoms, 250 k-points, spin-polarised, light settings) on 4 vCPUs (Intel Xeon), summing to 8.6 min.", "r²SCAN single point, 4 runs (spin-polarised): from 8 s (8 atoms, 2,048 k-points) to 33 s (16 atoms, 256 k-points, light settings) on 16 vCPUs, summing to 75 s.", "r²SCAN relaxation (4 atoms, 810 k-points, spin-polarised, 6 steps): 27 s on 4 vCPUs (Intel Xeon).", "r²SCAN relaxation, 3 runs (spin-polarised): from 15 s (8 atoms, 392 k-points, 5 steps) to 30 s (4 atoms, 4,096 k-points, 6 steps) on 16 vCPUs (Intel Xeon), summing to 63 s.", "r²SCAN single point with band energies (4 atoms, 4,096 k-points, bands at 369 k-points, spin-polarised): 36 s on 16 vCPUs (Intel Xeon).", "Together these used 83 vCPU-minutes."]}}